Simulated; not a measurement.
{"formula": "TaNb2O6", "space_group": "P4_2/mnm", "property": "relaxed structure and formation energy", "method": {"name": "r²SCAN", "program": "dft", "known_error": "On oxides and halides in our tests, it missed measured formation enthalpies by 0.07 eV per atom and volumes by 1% on average. Its competing phases and elements may have used any of our builds. Put on one zero, their energies agreed within 0.13 meV per atom in nine of ten, but about one magnetic run in fifty ended in another state."}, "notes": ["The values with spin–orbit coupling rest on a further run, with no atom moved. All the others leave it out.", "The hull is built from a list of measured and predicted phases of these elements, in the same method. Most of those were relaxed by a learned potential and then loosely by DFT, which in a few left the potential's cell as it was.", "In our tests the cohesive energies of 22 transition metals missed by 0.4 eV per atom on average, and a compound carries its elements' errors in proportion.", "The states at the Fermi level are averaged over about 0.1 eV.", "A label such as O1 counts that element's sites, in the structure's order.", "The formation energy is relative to bcc Ta, bcc Nb and O₂ molecules.", "Our list of phases has no other structure of this formula, so none was compared."], "caution": "Some of these results are doubtful; see the notes after them.", "structure": {"cell": {"a": 4.923, "c": 8.823}, "sites": [["Ta", "2a", 0, 0, 0], ["Nb", "4e", 0, 0, 0.3492], ["O", "4f", 0.2798, 0.2798, 0], ["O", "8j", 0.2983, 0.2983, 0.3363]], "relaxed_in": "r²SCAN", "before_relaxation": {"source": "a calculated one from the Alexandria database", "space_group": "P4_2/mnm", "cell": {"a": 4.984, "c": 8.895}, "sites": [["Ta", "2a", 0, 0, 0], ["Nb", "4e", 0, 0, 0.3476], ["O", "4f", 0.2798, 0.2798, 0], ["O", "8j", 0.2978, 0.2978, 0.3373]]}}, "values": {"formation_energy_eV_per_atom": -2.814, "energy_above_hull_meV_per_atom": 37, "cohesive_energy_eV_per_atom": 7.02, "band_gap_eV": 0.0, "states_at_fermi_level_per_eV_per_atom": 0.24, "unenhanced_sommerfeld_coefficient_mJ_per_K2_per_mol_of_atoms": 0.56, "density_g_per_cm3": 7.19, "volume_Å3_per_atom": 11.88, "magnetic_order": "none", "formation_energy_with_spin_orbit_eV_per_atom": -2.813, "band_gap_with_spin_orbit_eV": 0.0, "states_at_fermi_level_with_spin_orbit_per_eV_per_atom": 0.24, "dimensions_of_bonding": 3, "is_polar": false, "nearest_neighbours_Å": {"Ta–O": 1.95, "Nb–O": 2.03}, "neighbours": {"Ta": "6 O (2 at 1.95 and 4 at 2.01 Å) [TaO₆ octahedron]", "Nb": "6 O (2 at 2.03, 2 at 2.08 and 2 at 2.16 Å) and 1 Nb at 2.66 Å [NbO₆ octahedron, angles 81 to 98°]", "O1": "1 Ta at 1.95 Å and 2 Nb at 2.03 Å", "O2": "1 Ta at 2.01 Å and 2 Nb at 2.08 and 2.16 Å"}, "shortest_distances_of_other_pairs_Å": {"Ta–Nb": 3.08}, "lowest_mixture_of_other_formulas": [{"formula": "Ta2O5", "space_group": "C2/c", "share_of_atoms": 0.389, "formation_energy_eV_per_atom": -3.09, "structure_is_by_analogy": true}, {"formula": "NbO2", "space_group": "I4_1/a", "share_of_atoms": 0.333, "formation_energy_eV_per_atom": -2.793, "structure_is_from": "the Materials Project"}, {"formula": "Nb2O3", "space_group": "R-3", "share_of_atoms": 0.278, "formation_energy_eV_per_atom": -2.586, "structure_is_by_analogy": true}], "energy_above_that_mixture_meV_per_atom": 37}, "notes_on_the_results": {"notes": ["A learned potential took the relaxation's first steps, and DFT finished it. Its relaxation looked for no distortion of lower symmetry, except any that an order of spins or orbitals brings. A separate calculation of its harmonic phonons, in the same method, gave an imaginary mode. That may mean that the crystal would distort at 0 K, but in a metal or a magnet it can also be only an error of that calculation. These values are for the structure as given.", "Through its 6 O, Ta shares edges with 2 Nb, and corners with 8 Nb. Through its 6 O, Nb shares edges with 1 Ta and 1 Nb, and corners with 4 Ta and 4 Nb (Nb–O–Nb 134°).", "The relaxed crystal is itself among the listed phases, one from Alexandria.", "No lower state came from starting with parallel or opposed spins. The first, coarse run had moments, which died in the relaxation.", "Its electrons could fill whole bands, but these overlap the next by at least 0.85 eV."]}, "run_times": {"relaxation_and_ground_state": ["The learned potential PET-MAD, first guess at the structure, which DFT may not use (18 atoms): 19 s on 4 vCPUs (Intel Xeon).", "r²SCAN single point (18 atoms, 75 k-points, spin-polarised): 5 s on 16 vCPUs (AMD EPYC).", "r²SCAN single point, 18 runs: from 6 s (18 atoms, 108 k-points, light settings) to 4.8 min (36 atoms, 54 k-points, spin-polarised, light settings) on 4 vCPUs, summing to 14 min.", "r²SCAN relaxation, 2 runs (18 atoms, 192 k-points, spin-polarised, 6 steps): 37 to 82 s each on 4 vCPUs (Intel Xeon 6975P-C).", "r²SCAN single point with band energies (18 atoms, 192 k-points, bands at 123 k-points): 28 s on 4 vCPUs (Intel Xeon 6975P-C).", "r²SCAN single point with density of states (18 atoms, 108 k-points, 864-point k-mesh for the density of states): 21 s on 4 vCPUs (Intel Xeon 6975P-C).", "r²SCAN+SOC single point with density of states (18 atoms, 108 k-points, 864-point k-mesh for the density of states): 38 s on 4 vCPUs (AMD EPYC 9R45).", "Together these used 72 vCPU-minutes."]}}